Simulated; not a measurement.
{"formula": "LiZn3F8", "space_group": "Cm", "property": "relaxed structure and formation energy", "method": {"name": "r²SCAN", "program": "dft", "known_error": "On oxides and halides in our tests, it missed measured formation enthalpies by 0.07 eV per atom and volumes by 1% on average. Its competing phases and elements may have used any of our builds. Put on one zero, their energies agreed within 0.13 meV per atom in nine of ten, but about one magnetic run in fifty ended in another state."}, "notes": ["A learned potential took the relaxation's first steps, and DFT finished it. No distortion of lower symmetry was looked for, except any that an order of spins or orbitals brings, so the crystal may be unstable against one.", "The hull is built from a list of measured and predicted phases of these elements, in the same method. Most of those were relaxed by a learned potential and then loosely by DFT, which in a few left the potential's cell as it was.", "The states at the Fermi level are averaged over about 0.1 eV.", "A label such as Zn1 counts that element's sites, in the structure's order.", "The formation energy is relative to bcc Li, hcp Zn and F₂ molecules.", "Our list of phases has no other structure of this formula, so none was compared.", "Without a U, r²SCAN can turn an insulating oxide or halide with moments into a metal.", "r²SCAN can give a metal moments that are too large, or that the real one lacks, and can choose the wrong order."], "caution": "Some of these results are doubtful; see the notes after them.", "values": {"formation_energy_eV_per_atom": -2.421, "energy_above_hull_meV_per_atom": 55, "cohesive_energy_eV_per_atom": 3.51, "band_gap_eV": 0.0, "states_at_fermi_level_per_eV_per_atom": 0.26, "unenhanced_sommerfeld_coefficient_mJ_per_K2_per_mol_of_atoms": 0.61, "density_g_per_cm3": 3.82, "volume_Å3_per_atom": 12.87, "magnetic_order": "ferromagnetic", "kind_of_order_is_decided_in_this_method": false, "net_moment_μB_per_formula_unit": 0.98, "dimensions_of_bonding": 3, "is_polar": true, "nearest_neighbours_Å": {"Li–F": 1.81, "Zn–F": 1.82}, "neighbours": {"Li": "6 F (4 at 1.81 to 2.07 and 2 at 2.35 to 2.40 Å) [LiF₆ octahedron, uneven bonds, angles 74 to 107°]", "Zn1, Zn2 and Zn3": "6 F at 1.82 to 2.18 Å [ZnF₆ octahedron, uneven bonds, angles 76 to 107°]", "F1": "1 Li at 1.81 Å and 1 Zn at 1.82 Å", "F2": "2 Zn at 1.93 and 2.06 Å and 1 Li at 1.98 Å", "F3 and F6": "3 Zn at 1.98 to 2.15 Å", "F4": "2 Zn at 1.89 Å (169° apart)", "F5": "2 Zn at 2.00 and 2.11 Å and 2 Li at 2.07 Å", "F7": "2 Zn at 1.95 Å (167° apart) and 1 Li at 2.40 Å", "F8": "3 Zn (2 at 1.98 and 1 at 2.18 Å) and 1 Li at 2.35 Å"}, "shortest_distances_of_other_pairs_Å": {"Zn–Zn": 3.13, "Li–Zn": 3.2, "Li–Li": 3.87}, "lowest_mixture_of_other_formulas": [{"formula": "ZnF2", "space_group": "P4_2/mnm", "share_of_atoms": 0.75, "formation_energy_eV_per_atom": -2.591, "structure_is_from": "the Materials Project"}, {"formula": "LiF", "space_group": "Fm-3m", "share_of_atoms": 0.167, "formation_energy_eV_per_atom": -3.171, "structure_is_from": "the Materials Project"}, {"formula": "F2", "space_group": "C2/c", "share_of_atoms": 0.083, "formation_energy_eV_per_atom": -0.048, "structure_is_from": "the Materials Project"}], "energy_above_that_mixture_meV_per_atom": 55}, "structure": {"cell": {"a": 12.945, "b": 3.867, "c": 6.501, "beta": 108.39}, "sites": [["Li", "2a", 0, 0, 0], ["Zn", "2a", 0.0858, 0, 0.5873], ["Zn", "2a", 0.2963, 0, 0.9895], ["Zn", "2a", 0.3901, 0, 0.5984], ["F", "2a", 0.05, 0, 0.2926], ["F", "2a", 0.1291, 0, 0.8997], ["F", "2a", 0.2486, 0, 0.657], ["F", "2a", 0.3293, 0, 0.2937], ["F", "2a", 0.4455, 0, 0.9226], ["F", "2a", 0.5549, 0, 0.5914], ["F", "2a", 0.8124, 0, 0.9842], ["F", "2a", 0.9234, 0, 0.6206]], "relaxed_in": "r²SCAN", "before_relaxation": {"source": "a calculated one from the Alexandria database", "space_group": "Cm", "cell": {"a": 13.262, "b": 3.929, "c": 6.595, "beta": 107.54}, "sites": [["Li", "2a", 0, 0, 0], ["Zn", "2a", 0.089, 0, 0.5837], ["Zn", "2a", 0.2939, 0, 0.9923], ["Zn", "2a", 0.3917, 0, 0.6], ["F", "2a", 0.0644, 0, 0.2905], ["F", "2a", 0.1287, 0, 0.8978], ["F", "2a", 0.2515, 0, 0.6636], ["F", "2a", 0.3292, 0, 0.2968], ["F", "2a", 0.4453, 0, 0.9225], ["F", "2a", 0.5534, 0, 0.5846], ["F", "2a", 0.8142, 0, 0.992], ["F", "2a", 0.9253, 0, 0.6189]]}}, "notes_on_the_results": {"notes": ["Through its 6 F, Li shares edges with 5 Zn, and corners with 2 Li (Li–F–Li 139°) and 2 Zn. Through its 6 F, Zn1 shares edges with 1 Li and 3 Zn, and corners with 1 Li and 3 Zn (Zn–F–Zn 156 to 157°). Through its 6 F, Zn2 shares edges with 2 Li and 2 Zn, and corners with 1 Li and 3 Zn (Zn–F–Zn 167 to 169°). Through its 6 F, Zn3 shares edges with 2 Li and 3 Zn, and corners with 4 Zn (Zn–F–Zn 156 to 169°).", "The relaxed crystal is itself among the listed phases, one from Alexandria.", "The magnetic order is undecided, since the lowest states are too close to rank with confidence.", "Its Fermi level lies about 0.4 eV below a gap of about 5.2 eV, with 1 hole between them for every 12 atoms."]}, "run_times": {"relaxation_and_ground_state": ["The learned potential PET-MAD, first guess at the structure, which DFT may not use (12 atoms): 18 s on 4 vCPUs (AMD EPYC).", "r²SCAN single point, 4 runs (12 atoms): from 22 s (135 k-points, light settings) to 39 s (128 k-points, spin-polarised, light settings) on 4 vCPUs (Intel Xeon), summing to 2.2 min.", "r²SCAN single point, 8 runs (spin-polarised): from 14 s (24 atoms, 64 k-points, light settings) to 3.4 min (24 atoms, 320 k-points) on 16 vCPUs (Intel Xeon), summing to 6.5 min.", "r²SCAN relaxation, 2 runs (spin-polarised): 26 s (12 atoms, 240 k-points, 6 steps) and 7.0 min (24 atoms, 320 k-points, 9 steps) on 16 vCPUs (Intel Xeon).", "r²SCAN single point with band energies, 2 runs (12 atoms, 640 k-points, spin-polarised): 43 s (bands at 35 k-points) and 75 s (bands at 404 k-points) on 16 vCPUs (Intel Xeon).", "Together these used 4.4 vCPU-hours."]}}